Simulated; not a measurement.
{"formula": "C2H10N2O6P2Zn2", "space_group": "P2_1/c", "property": "point defect", "of": {"defect": "P vacancy"}, "method": {"name": "HSE06 supercell at one k-point, with the atoms held where r²SCAN+rVV10 left them after a search in PBEsol, and corrected for its size", "program": "VASP 6.6.1, with our DFT code for the band gap and the permittivities, and pydefect 0.10.1 for the correction"}, "notes": ["Charges from +3 to −3 were calculated, in a supercell of 96 atoms whose images lie 8.5 Å apart. There, at one mean-value k-point, away from Γ, VASP relaxed 21 defect structures with PBEsol, and then, with r²SCAN+rVV10, the best at each charge that the defect held. A relaxation stops, often at its first step in the second functional, once it is predicted to gain under 4 meV more in the first or 8 meV in the second, and that gain is counted. One that runs out of steps may have up to 50 meV left. The size correction (after Kumagai and Oba) uses a static permittivity of 4.1 to 5.3 by axis.", "VASP then ran HSE06 on six of the defect's structures and on the perfect cell, with the atoms held. Those are the states that were stable in r²SCAN or might become so, and the hybrid hasn't tested any other charge. The valence-band top is the perfect cell's highest level, moved by r²SCAN's step from its k-point to the true top, and the gap of 7.1 eV is HSE06's by our DFT code.", "Only the nearest neighbours are listed, so longer bonds may be left out.", "The remaining notes are on the crystal's structure and ground state.", "The gap in r²SCAN+rVV10 is typically 20 to 30% too narrow, by our tests."], "caution": "Some of these results are doubtful; see the notes after them.", "values": {"host_band_gap_eV": 7.09, "stable_charges": [2, 1, 0, -1, -2, -3], "transition_levels": [{"charges": "+2/+1", "above_valence_band_eV": 0.92, "below_conduction_band_eV": 6.17}, {"charges": "+1/0", "above_valence_band_eV": 0.94, "below_conduction_band_eV": 6.15}, {"charges": "0/-1", "above_valence_band_eV": 2.99, "below_conduction_band_eV": 4.11}, {"charges": "-1/-2", "above_valence_band_eV": 4.05, "below_conduction_band_eV": 3.04}, {"charges": "-2/-3", "above_valence_band_eV": 4.89, "below_conduction_band_eV": 2.2}]}, "structure": {"cell": {"a": 5.862, "b": 10.889, "c": 8.49, "beta": 118.88}, "sites": [["N", "4e", 0.1849, 0.1095, 0.4292], ["H", "4e", 0.0888, 0.1873, 0.4328], ["H", "4e", 0.1505, -0.0002, 0.7054], ["H", "4e", 0.141, 0.5818, 0.9278], ["H", "4e", 0.3524, 0.1076, 0.5506], ["H", "4e", 0.3836, 0.6423, 0.463], ["Zn", "4e", 0.276, 0.1203, 0.2317], ["C", "4e", 0.0305, 0.0005, 0.4224], ["P", "4e", 0.3071, 0.6541, 0.5958], ["O", "4e", 0.0101, 0.6658, 0.4998], ["O", "4e", 0.4042, 0.5404, 0.7151], ["O", "4e", 0.433, 0.7304, 0.2047]], "relaxed_in": "r²SCAN+rVV10", "starting_structure": "a measured one from the Crystallography Open Database"}, "ground_state": {"method": "r²SCAN+rVV10", "program": "our DFT code", "energy_above_hull_meV_per_atom": 76, "magnetic_order": "none"}, "notes_on_the_results": {"notes": ["As the Fermi level rises through the gap, the defect's charge goes from +2 to +1, then 0, then −1, then −2, then −3. (+2/+1) lies 0.92 eV above the valence-band top and 6.17 eV below the conduction-band bottom. (+1/0) lies 0.94 eV above the valence-band top and 6.15 eV below the conduction-band bottom. (0/−1) lies 2.99 eV above the valence-band top and 4.11 eV below the conduction-band bottom. (−1/−2) lies 4.05 eV above the valence-band top and 3.04 eV below the conduction-band bottom. (−2/−3) lies 4.89 eV above the valence-band top and 2.20 eV below the conduction-band bottom.", "Counting from the valence-band top, the study from r²SCAN+rVV10's energies, in the same gap, has (+2/+1) at 0.71 eV; (+1/0) at 1.04 eV; (0/−1) at 2.82 eV; (−1/−2) at 3.78 eV; (−2/−3) at 4.90 eV.", "At a charge of +1, one O atom nearby moves 2.1 Å, into the empty site, and then has 1 O at 1.31 Å, and 4 atoms have between them formed 1 H–O bond of 0.97 Å and 1 O–O bond of 1.31 Å. At a charge of +2, with one unpaired electron and 98% of the atoms' spin on three O, one O atom nearby moves 2.1 Å, into the empty site, and then has 2 O at 1.33 to 1.40 Å, while one other O atom moves 1.3 Å, and 5 atoms have between them formed 1 H–O bond of 1.02 Å and 2 O–O bonds of 1.33 to 1.40 Å. At a charge of 0, with one unpaired electron and 98% of the atoms' spin on two O, one H atom nearby moves 1.9 Å, into the empty site, and then has 1 O at 0.98 Å, and 4 atoms have between them formed 1 H–O bond of 0.98 Å and 1 O–O bond of 1.34 Å. At a charge of −1, one H atom nearby moves 2.1 Å, into the empty site, and then has 1 O at 1.01 Å, and 4 atoms have between them formed 1 H–O bond of 1.01 Å and 1 O–O bond of 1.51 Å. At a charge of −2, with one unpaired electron and 89% of the atoms' spin on one P and three O, one H atom nearby moves 2.0 Å, into the empty site, and then has 1 O at 0.99 Å, while one other H atom moves 1.0 Å towards the site, and 6 atoms have between them formed 3 H–O bonds of 0.98 Å.", "At a charge of +2, HSE06 leaves a force of 1.2 eV/Å, net of any in the perfect cell, on an atom, so that state might gain up to some tenths of an eV by relaxing.", "The charge +1 is stable by only 0.01 eV, which is within this method's error, so it may not be stable at all. In the study in r²SCAN, the last hole at a charge of +2 is bound hardly more deeply, if at all, than one that traps itself in the perfect crystal, which gains 0.74 eV with its self-interaction avoided. So it may belong or pass to the host, and that charge may not be stable. HSE06 often makes so wide a gap too narrow, by a few tenths of an eV or, in the widest, by over 2 eV, so levels may lie further from one edge or both than is given, and one just inside the true gap may be missed."], "on_the_method": {"known_error": "This sort of defect wasn't checked systematically, but donors' levels deeper than 0.1 eV were 0.3 eV from measured ones on average, and anion vacancies' 0.5 eV."}}, "run_times": {"this_property": ["Our DFT code, r²SCAN single point, 2 runs (48 atoms): 8 s (24 k-points) and 17 s (80 k-points) on 16 vCPUs (AMD EPYC).", "Our DFT code, r²SCAN single point with band energies, 2 runs (48 atoms, 24 k-points): 10 s (bands at 17 k-points) and 23 s (bands at 79 k-points) on 16 vCPUs (AMD EPYC).", "Our DFT code, HSE06 single point with band energies (48 atoms, 12 k-points, bands at 2 k-points): 3.9 min on 16 vCPUs (Intel Xeon).", "Our DFT code, r²SCAN single point with band energies (48 atoms, 40 k-points, bands at 4 k-points): 18 s on 16 vCPUs (Intel Xeon).", "Our DFT code, r²SCAN DFPT Γ-point phonons, permittivity and Born charges with their ground state (48 atoms, 24 k-points, further k-points of its own for the field's response): 2.9 min on 16 vCPUs (Intel Xeon).", "pydefect, finite-size charge corrections, 38 runs: 2 to 4 s each on 4 vCPUs, summing to 96 s.", "Its runs, timed or not, include those on the perfect crystal, and the semilocal search for the defect's structures."]}}